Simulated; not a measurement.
{"film": "amorphous MgAl₂O₄", "guest": "Ta", "charge": "0", "method": "Plane-wave PAW DFT in our DFT code, at Γ, in fixed periodic cells with one added atom of the guest. Many starts were proposed by a learned potential, and r²SCAN found every structure here, with a cutoff of 330 eV, coarse grids and a held total spin. Energies are single points at those structures, with a free spin and the program's search for lower electronic states, in r²SCAN, r²SCAN+rVV10 and PBEsol at 570 eV, and in HSE06 and DD-PBE0 at 510 eV. (The cutoffs are smooth, and the program's warnings quote their upper ends, 10% higher.) Another method may prefer another site, spin or path than r²SCAN's. DD-PBE0 is PBE0 with 1/ε∞ of exact exchange, here 0.36. A full shell with a wide gap was tested for a magnetic state only in r²SCAN. There is no spin–orbit coupling, and no thermal or zero-point term. A cell's highest filled and lowest empty Kohn–Sham levels are given where they lie at the guest, shifted for its images, which can put them outside the gap.", "cells": "The film is modelled by 6 periodic cells, with no surface, which were chosen from 8 for a low energy and a wide gap. First the learned potential PET-MAD-S 1.6 quenched them from the melt at a median rate of about 60 K/ps, with springs to keep hot anions from pairing. r²SCAN, in an earlier build of our DFT code, then aged each by keeping whichever of over 100 local disturbances lowered it, and r²SCAN+rVV10 relaxed it to zero stress. This record uses 2 of them.", "check_against_measurements": "This film and charge haven't been checked. In the method's main check, which it missed, singly charged ions' barriers in SiO₂ and As₂Se₃ were about a quarter too low. Six looser comparisons were from 56% too low to 31% too high, and four disputed or doubtful measurements were missed by factors of 2 to 9.", "known_errors": "Cells' barriers scatter by a median 21% of their mean. A missed chain leaves a barrier too high, and a missed site too low. Searched twice as hard from another seed, 11 barriers under 2.8 eV moved by a mean of 7% (37% at worst). Higher ones are usually too high: 11 moved by a mean of 12% (39% at worst), mostly downwards. The RPA, at r²SCAN's structures, differed from 113 full shells' barriers by a mean of 4%, and VASP's r²SCAN from 14 barriers by 1%. In cells four times as large, 9 barriers at charge +1 moved by a mean of 1.4%, and 3 other saddles weren't found again. Real films have rarer and deeper traps, and other defects, than a few small cells do.", "film_alone": {"atoms_in_a_cell": {"Al": 30, "Mg": 15, "O": 60}, "density_g_per_cm3": 3.11, "r²SCAN_permittivity_at_Γ_as_a_median_of_three_cells": {"static": 8.49, "optical": 2.79}, "gap_at_Γ_eV": {"r²SCAN": 4.29, "r²SCAN+rVV10": 4.22, "PBEsol": 3.54, "HSE06": 5.33, "DD-PBE0": 7.17}}, "definitions": "A cell's barrier is the highest top on the lowest chain of hops found that takes the guest from its lowest site to a site at least 10 Å away, and counts from the lowest site. The search, in r²SCAN, pulled the guest from the low sites in many directions, ran elastic bands between some of them, converged the saddles that mattered, and relaxed to both sides of each. The other methods were run only at the first site and r²SCAN's one or two highest tops, so they can miss their own highest. It's that atom's own barrier, with no field and no other defect. The charge is the whole cell's, and the barrier has no correction for its images. The film's strain energy is that of its atoms as they stand, with the guest taken away, over the untouched film. Its lasting change compares the last site with the first, each emptied and relaxed. Two of the film's atoms count as bonded up to 0.33 Å over their covalent radii's sum, unless both are Si, Ge, B or P and they share two or more N, O or C neighbours. A bond is listed as broken or made only if their distance also changes by over 0.5 Å, and a metal's contacts with metals, Si or Ge aren't listed.", "this_charge's_mean_energy_over_the_stablest_at_mid-gap_eV": {"r²SCAN": 3.91, "HSE06": 5.17}, "methods_spread_percent_of_r²SCAN's": 21, "methods_agree_on_the_cells'_order": true, "rates": {"about": "log₁₀ of the rate a second of such a move, from each method's mean barrier, with an assumed prefactor of 10¹³ a second, no field, and the film and the charge unchanged. An error of 0.2 eV is 1.5 powers of ten at 400 °C.", "100 °C": {"r²SCAN": -52.8, "r²SCAN+rVV10": -52.1, "PBEsol": -42.0, "HSE06": -52.8, "DD-PBE0": -55.9, "r²SCAN's_slowest_and_fastest_cells": [-73.5, -32.0]}, "400 °C": {"r²SCAN": -23.5, "r²SCAN+rVV10": -23.1, "PBEsol": -17.5, "HSE06": -23.5, "DD-PBE0": -25.2, "r²SCAN's_slowest_and_fastest_cells": [-34.9, -12.0]}}, "by_cell": {"cell 1": {"search": "4 paths that a learned potential proposed, 605 pulls and 19 bands met 445 sites and 34 converged saddles, in 35,836 force calls, of which the last 7,728 gained little or nothing.", "r²SCAN": {"lowest_site": {"film's_bonds_changed": {"broken": {"Al–O": 3, "Mg–O": 5}, "made": {"Al–O": 3, "Mg–O": 8}}, "neighbours_Å": "O 1.97, O 2.21, O 2.32, O 2.32, O 2.46, O 2.48, Al 2.59", "guest's_Bader_charge_e": 1.01, "cell's_moment_μB": 1.0, "guest's_Hirshfeld_moment_μB": 0.54, "highest_filled_level": {"over_the_film's_valence_edge_eV": 3.5, "share_on_the_guest": 0.39}, "film's_strain_energy_eV": 10.63}, "highest_top": {"distance_from_the_lowest_site_Å": 3.9, "film's_bonds_changed_since_then": {"broken": {"Al–O": 6, "Mg–O": 5}, "made": {"Al–O": 11, "Mg–O": 6}}, "neighbours_Å": "O 1.91, O 1.97, O 2.42, Al 2.48, O 2.50, Al 2.64, Mg 3.00", "guest's_Bader_charge_e": 0.21, "cell's_moment_μB": 1.0, "guest's_Hirshfeld_moment_μB": 0.65, "highest_filled_level": {"over_the_film's_valence_edge_eV": 3.26, "share_on_the_guest": 0.5}, "film's_strain_energy_eV": 14.35}, "hops": [{"top_eV": 3.72, "neighbours_at_the_top_Å": "O 1.87, O 2.02, O 2.42, O 2.48, Al 2.62, Mg 2.92", "next_site_eV": 2.08, "neighbours_there_Å": "O 1.90, O 1.98, O 2.17, Al 2.68, Al 2.69, O 2.92, Mg 3.05", "guest_moves_Å": 2.4, "film's_largest_move_Å": 3.2, "lesser_sites_passed": 2}, {"top_eV": 6.4, "top_is": "the highest point of a pull or a band, as no saddle converged", "neighbours_at_the_top_Å": "O 1.91, O 1.97, O 2.42, Al 2.48, O 2.50, Al 2.64, Mg 3.00", "next_site_eV": 0.85, "guest_moves_Å": 2.2, "film's_largest_move_Å": 3.4, "lesser_sites_passed": 2}, {"top_eV": 3.83, "top_is": "the highest point of a pull or a band, as no saddle converged", "neighbours_at_the_top_Å": "O 1.98, O 2.18, O 2.21, O 2.22, O 2.32, Al 2.66, Al 2.68, Al 3.17", "next_site_eV": 1.89, "neighbours_there_Å": "O 1.90, O 2.06, O 2.18, O 2.20, O 2.38", "guest_moves_Å": 0.4, "film's_largest_move_Å": 1.7, "lesser_sites_passed": 3}, {"top_eV": 4.47, "top_is": "the highest point of a pull or a band, as no saddle converged", "neighbours_at_the_top_Å": "O 1.86, O 1.99, O 2.35, O 2.90, Al 3.20, Mg 3.65", "next_site_eV": 2.01, "neighbours_there_Å": "O 1.98, O 2.09, O 2.16, O 2.19, O 2.25, O 2.75", "guest_moves_Å": 0.5, "film's_largest_move_Å": 1.3}, {"top_eV": 5.71, "top_is": "the highest point of a pull or a band, as no saddle converged", "neighbours_at_the_top_Å": "O 1.93, O 2.07, O 2.08, O 2.42, Mg 2.80", "next_site_eV": 1.79, "neighbours_there_Å": "O 1.96, O 1.99, O 2.08, O 2.19, O 2.56, Mg 2.84", "guest_moves_Å": 5.2, "film's_largest_move_Å": 2.5, "lesser_sites_passed": 3}, {"top_eV": 6.09, "next_site_eV": 4.64, "guest_moves_Å": 5.4, "film's_largest_move_Å": 3.5, "lesser_sites_passed": 5}], "film's_bonds_changed_at_the_end": {"broken": {"Al–O": 22, "Mg–O": 19}, "made": {"Al–O": 18, "Mg–O": 23}}, "lasting_change_in_the_film_eV": 3.68}}}, "doubts": ["Some of these results are doubtful; see the notes after them."], "notes_on_the_results": {"doubts": ["The highest top in cell 1 is the highest point of a pull or a band, as no saddle converged, so it's rough, and more often too high than too low.", "In cell 1 the guest leaves the film damaged, so a lower way probably exists, which may be a collective one.", "At the highest top in cell 2, in r²SCAN, r²SCAN+rVV10, PBEsol, HSE06 and DD-PBE0, an electron lies in the film, away from the guest.", "At the highest top in cell 2, the state in r²SCAN and r²SCAN+rVV10 has a moment of about 1 μB, but the structure was found with 3.", "At the highest top in cell 2, the program questions the state or energy in HSE06 and DD-PBE0 (gap_may_close).", "In the single step over the highest top in cell 2, one of the film's atoms moves 1.6 Å, and the guest only 0.1 Å. That may be what frees the guest, or a lower chain may avoid it."]}, "run_times": ["further relaxations at one charge, in r²SCAN at the searches' cutoff, in our DFT code, 2 runs (106 atoms): 139 to 160 s each on one H100.", "a stretch of the search for hops, in r²SCAN at the searches' cutoff, in our DFT code, 7 runs (106 atoms): 534 to 4,244 s each on one H100.", "searches for saddles and their ends with a learned potential, and not DFT, 4 runs (106 atoms): 589 to 875 s each on one shared H100.", "saddles from proposed paths, in r²SCAN at the searches' cutoff, in our DFT code, 2 runs (106 atoms): 256 to 377 s each on one H100.", "bands that could complete a lower chain, in r²SCAN at the searches' cutoff, in our DFT code, 3 runs (106 atoms): 61 to 119 s each on one H100.", "single points in r²SCAN, with the search for lower states, in our DFT code, 8 runs (105 to 106 atoms): 74 to 898 s each on 8 vCPUs (AMD EPYC 9755).", "single points in r²SCAN, then r²SCAN+rVV10, then PBEsol, with the search for lower states, in our DFT code, 4 runs (106 atoms): 192 to 491 s each on 8 vCPUs (AMD EPYC 9755).", "single points in HSE06, then DD-PBE0, with the search for lower states, in our DFT code, 4 runs (106 atoms): 25 to 49 s each on one H100.", "relaxations of the film with the guest taken out, in r²SCAN at the searches' cutoff, in our DFT code, 2 runs (105 atoms): 296 to 334 s each on 4 vCPUs (AMD EPYC 9755)."]}